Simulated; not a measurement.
{"formula": "Ca2BrCl3", "space_group": "R-3m", "property": "one free layer's structure and bands, and the energy to peel it off the crystal", "method": {"name": "r²SCAN+rVV10, with HSE06 for the gap that is marked so", "program": "dft", "known_error": "In our tests its exfoliation energies lay within the wide scatter of measurements for three crystals and 35% under the one measurement for a fourth, the gaps of 11 monolayers were on average a fifth narrower than tunnelling spectra give on a substrate (which itself narrows them), and the ionisation energies of three dichalcogenides were within 0.15 eV of the usual values on a substrate, so that with the narrow gaps their affinities came out 0.4 to 0.6 eV too large, while wide-gap BN's ionisation energy was 1.5 eV too small. Those tests were all without HSE06."}, "notes": ["The layer's values leave out spin–orbit coupling.", "The shortest contact between the crystal's layers is Br–Cl.", "The layer was relaxed with about 14 Å of vacuum between its images, keeping its symmetry, and wasn't tested for distortions or unstable vibrations. Its cell is converged to about 0.3% by its stress, with any steps made between relaxations in fixed cells.", "The space group and the ground state are the bulk crystal's, as are the sizes of the errors in the later notes, though their warnings about the method hold for the layer too.", "The remaining notes are on the crystal's structure and ground state.", "The gap of a halide in r²SCAN+rVV10 is typically 25 to 35% too narrow, by our tests."], "caution": "Some of these results are doubtful; see the notes after them.", "structure": {"free_layer": {"layer_group_in_its_standard_setting": "p-3m1", "cell": {"a": 8.207, "b": 8.207, "gamma": 120.0}, "columns": ["element", "x", "y", "height_Å"], "atoms": [["Ca", 0.0, 0.0, 0.0], ["Ca", 0.0, 0.5, 0.0], ["Ca", 0.5, 0.0, 0.0], ["Ca", 0.5, 0.5, 0.0], ["Br", 0.6667, 0.3333, -1.647], ["Br", 0.3333, 0.6667, 1.647], ["Cl", 0.1674, 0.3348, -1.383], ["Cl", 0.1674, 0.8326, -1.383], ["Cl", 0.6652, 0.8326, -1.383], ["Cl", 0.3348, 0.1674, 1.383], ["Cl", 0.8326, 0.1674, 1.383], ["Cl", 0.8326, 0.6652, 1.383]], "relaxed_in": "r²SCAN+rVV10"}, "bulk_crystal": {"cell": {"a": 8.262, "c": 17.484}, "sites": [["Ca", "3a", 0, 0, 0], ["Ca", "9e", 0.5, 0, 0], ["Br", "6c", 0, 0, 0.2406], ["Cl", "18h", 0.1652, 0.8348, 0.5888]], "relaxed_in": "r²SCAN+rVV10", "starting_structure": "a calculated one from the Alexandria database"}}, "values": {"exfoliation_energy_meV_per_Å2": 9.9, "exfoliation_energy_meV_per_atom": 49, "layer_band_gap_eV": 5.99, "layer_gap_is_direct": null, "layer_least_direct_gap_eV": 5.99, "layer_least_direct_gap_at": "Γ", "layer_band_gap_hse06_eV": 6.91, "layer_ionisation_energy_eV": 8.33, "layer_electron_affinity_eV": 2.34, "layer_magnetic_order": "none", "layer_thickness_between_outermost_nuclei_Å": 3.29, "layer_strain_when_freed_percent": -0.7, "layer_spacing_in_the_crystal_Å": 5.83, "shortest_contact_between_layers_Å": 3.73}, "ground_state": {"method": "r²SCAN+rVV10", "program": "dft", "energy_above_hull_meV_per_atom": 24, "magnetic_order": "none"}, "notes_on_the_results": {"notes": ["The layer's gap comes out indirect, with its valence top at a point 0.7 of the way from Γ to K and its conduction bottom at Γ, but by under 0.1 eV, too little for the method to settle.", "In HSE06, by the DFT code, at the same positions and without spin–orbit coupling, the layer's gap is 6.91 eV, direct or nearly so. The crystal's gap in HSE06 is 6.21 eV."]}, "run_times": {"this_property": ["r²SCAN+rVV10 single point, 11 runs (12 atoms): from 6 s to 22 s (both of those: 45 k-points) on 4 vCPUs (Intel Xeon), summing to 2.6 min.", "r²SCAN+rVV10 relaxation in a fixed cell, 3 runs (12 atoms, 9 k-points, cell with vacuum, 4 steps): 19 to 32 s each on 4 vCPUs, summing to 70 s.", "r²SCAN+rVV10 single point with band energies, 2 runs (12 atoms, 9 k-points, cell with vacuum): 19 s (bands at 49 k-points) and 33 s (bands at 44 k-points) on 16 vCPUs.", "HSE06 single point with band energies (12 atoms, 9 k-points, bands at 3 k-points, cell with vacuum): 27 s on 32 vCPUs (Intel Xeon).", "HSE06 single point (12 atoms, 3×3×3 k-mesh): 8 s on 16 vCPUs (AMD EPYC).", "Together these used 46 vCPU-minutes."]}}